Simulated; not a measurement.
{"step": "cyclo[CH2CH2CHCHCH]* → CpH* + H*", "abbreviations": {"CpH": "cyclopentadiene, C5H6"}, "face": "C54-TiSi₂(131)", "about": "Part of a network of reactions for the thermal atomic layer deposition of TiSi2 on itself. The slab was cut from the crystal at rev-vdW-DF2's lattice (a = 4.805, b = 8.267, c = 8.541 Å), and is 7.5 Å thick, with its lowest 50% of atoms held and Si and Ti outermost. In rev-vdW-DF2 its surface energy is 10% above that of the lowest face that was tried, (111), at chemical potentials midway between those of the film's equilibria with its two neighbouring solids. In rev-vdW-DF2's tests of this slab with Cl, CO and an adatom, a finer k-mesh than the energies' moved an energy of adsorption by up to 0.01 eV (0.8%), a wider cell (where the site was the same) by 0.008 eV (0.5%), and more held layers by 0.01 eV (0.7%), where the percentages are of those energies' mean size. By rev-vdW-DF2's static energies this ending would take up more Si even at the film's Si-poor limit, so a lone fragment here binds to a face that would probably be partly covered. The film is taken to be this form of the crystal, though it may grow in another, or be amorphous.", "method": "Plane-wave PAW DFT in our DFT code. rev-vdW-DF2 made the structures and vibrations, from starts that learned potentials proposed, and r²SCAN+rVV10, optB88-vdW and RPBE are single points on those structures. optB88-vdW is close kin to rev-vdW-DF2, so their agreement shows little, and RPBE has no dispersion, so it binds large fragments too weakly. A star marks what is adsorbed. Each fragment is alone in its cell on a clean face, where a film that grows is crowded and rough. Energies are electronic, with no zero-point energy unless they say so. The slab is Ti24Si48, with its lowest 36 atoms held, in a cell of 1.11 nm² by 25 Å, with a dipole correction. Its k-mesh is 2×2 shifted for structures and 3×3 shifted for energies, which are extrapolated from a Gaussian smearing of 0.2 eV. Each energy had a search for lower electronic states. rev-vdW-DF2's also tested for a magnet, and the other methods have spin only where it found one. Wavenumbers are with the slab held still, so by the reduced mass the stretch of a bond to one of its atoms is too low, by up to about half where that atom is much the lighter. Reactants and products are each at their lowest found, and apart, from runs that aren't among those timed here. Atoms count as bonded within 1.22 times the sum of their covalent radii plus 0.1 Å, and hollows of different stacking aren't told apart.", "search": "The learned potential PET-MAD began 18 scans and 40 guesses with the bonds half made, and refined the lowest, which it also tried at 24 other places. Another learned potential climbed from 32 copies of the lowest tops. DFT tried 4 of the lowest paths, and a lower one may exist. Moves between sites and conformers are taken to be faster than the step. One calculator jumped between all these structures, which is the likely cause of any warning on its trajectory's energy.", "known_errors": ["Against 15 barriers of small molecules on Ru, Rh, Ir and NiAl, derived from measurements (three are those of functionals that match molecular beams, one of them RPBE), the mean absolute error was 0.41 eV (46% of the mean size) in rev-vdW-DF2, 0.50 (55%) in r²SCAN+rVV10, 0.35 (39%) in optB88-vdW and 0.16 (18%) in RPBE. On average rev-vdW-DF2 put the 7 from the gas 0.56 eV (77%) too low, the 5 splittings on the surface 0.29 eV (31%) too low and the 3 recombinations 0.28 eV (22%) too high. In rev-vdW-DF2, 29 differences between them of over 0.2 eV (0.87 on average) were 58% off, and 86% had the right sign. So rev-vdW-DF2 missed our pass mark (0.2 eV and 25%, with differences under 50% off and 85% right in sign). RPBE met it. Trends between faces are barely tested. No measured case had a halogen, a precursor or a large ligand, or was on Mo or a silicide.", "A random 162 steps were searched again on PET-MAD alone, about three times as hard and from another seed. In rev-vdW-DF2 its top was over 0.1 eV lower (about 14% of a typical barrier) in 24, and that much higher in 11. Only 10 of the lower ones were converged saddles that lead to the products, and those were at most 0.5 eV lower.", "As a test of the program alone, VASP made r²SCAN+rVV10 single points on the same structures for 1099 steps of smaller fragments without spin. Its barriers differed from our DFT code's by a mean 0.004 eV (0.6% of their mean size), and by at most 0.03."], "outcome": "The top is a saddle that was converged on DFT's forces, with a negative curvature along its mode. DFT relaxations from its two sides gave the structures before and after it. Those could stop at 0.05 eV/Å, so either may be a shelf and no true minimum.", "top_above_the_reactants_eV": {"rev-vdW-DF2": 0.45, "r²SCAN+rVV10": 0.5, "optB88-vdW": 0.51, "RPBE": 0.56, "range": "0.11 eV, 22% of their mean size (0.06 eV without RPBE)"}, "reaction_energy_eV": {"rev-vdW-DF2": 0.13, "r²SCAN+rVV10": 0.23, "optB88-vdW": 0.16, "RPBE": 0.25, "range": "0.12 eV, 62% of their mean size (0.10 eV without RPBE)", "signs": "agree"}, "rates": {"about": "By transition-state theory, at kT/h over the highest in free energy of the top and the two sides, with no tunnelling, diffusion or count of equivalent paths. Where two fragments meet, a constant is per site, and is to be multiplied by both coverages. The adsorbate's atoms vibrate harmonically on a rigid slab, with imaginary modes and those under 50 cm⁻¹ raised to that, which understates the entropy of what is loosely bound.", "°C": [200, 300, 400], "forward": {"rev-vdW-DF2_zero_point_change_to_the_top_eV": -0.15, "rev-vdW-DF2_prefactor_over_the_top_at_300_°C_per_s": "6.2e+12", "log10_rate_constant_per_s": {"rev-vdW-DF2": [9.5, 10.1, 10.6], "r²SCAN+rVV10": [9.0, 9.7, 10.2], "optB88-vdW": [8.9, 9.6, 10.2], "RPBE": [8.4, 9.2, 9.8], "range": [1.1, 0.9, 0.8], "range_without_RPBE": [0.6, 0.5, 0.4]}}, "backward": {"rev-vdW-DF2_zero_point_change_to_the_top_eV": -0.01, "rev-vdW-DF2_prefactor_over_the_top_at_300_°C_per_s": "4.5e+12", "log10_rate_constant_per_s": {"rev-vdW-DF2": [9.4, 10.0, 10.4], "r²SCAN+rVV10": [9.9, 10.4, 10.7], "optB88-vdW": [9.1, 9.7, 10.2], "RPBE": [9.5, 10.1, 10.5], "range": [0.8, 0.7, 0.5], "range_without_RPBE": [0.8, 0.7, 0.5]}}}, "in_rev-vdW-DF2": {"apart": {"cyclo[CH2CH2CHCHCH]*": "C to 1 Ti (×3); C to 1 Si; H to 1 Ti", "CpH*": "C to 1 Ti (×3); C to 1 Si and 1 Ti", "H*": "H to 2 Ti"}, "along_the_path": {"before": {"eV_against_the_top_on_the_structures_mesh": -0.46, "parting_C8–H9_Å": 1.15, "bonded": "C to 1 Ti (×3); C to 1 Si; H to 1 Ti"}, "top": {"eV_against_the_top_on_the_structures_mesh": 0.0, "parting_C8–H9_Å": 1.73, "bonded": "C to 1 Ti (×3); C to 1 Si; H to 1 Si and 1 Ti"}, "after": {"eV_against_the_top_on_the_structures_mesh": -0.02, "parting_C8–H9_Å": 2.04, "bonded": "C to 1 Ti (×3); C to 1 Si; H to 1 Si and 1 Ti"}}, "at_the_top": {"bonds_to_the_slab_Å": {"C1–Ti(s)": [2.42], "C3–Si(s)": [2.02], "C8–Ti(s)": [2.41], "H9–Si(s)": [1.78], "H9–Ti(s)": [1.83], "C11–Ti(s)": [2.35]}, "own_bonds_Å": {"C1–C3": 1.51, "C3–C5": 1.56, "C5–C8": 1.53, "C1–C11": 1.4, "C8–C11": 1.43}, "bader_charge_e": -1.09, "bader_charges_e": {"C1": -0.17, "C3": -0.54, "C5": 0.04, "C8": -0.14, "C11": -0.14}, "work_function_eV": {"clean": 4.38, "with_it": 3.87}, "d_band_centre_of_the_bonded_atoms_when_clean_eV": 0.95, "largest_move_of_a_slab_atom_Å": 0.16, "wavenumbers_cm-1": "544i 84 114 154 250 319 329 458 567 656 710 747 784 848 868 873 941 986 990 1016 1049 1052 1133 1160 1241 1257 1355 1406 1420 1435 2883 2951 2954 3076 3106 3119", "structure_Å": "C1 0.00 0.00 1.95; H2 -0.54 -0.94 2.02; C3 -0.68 1.35 1.90; H4 -1.63 1.34 2.45; C5 0.38 2.31 2.52; H6 0.18 2.44 3.60; H7 0.38 3.32 2.07; C8 1.68 1.54 2.35; H9 2.42 2.03 0.86; H10 2.61 1.90 2.80; C11 1.34 0.16 2.35; H12 2.03 -0.66 2.53; Ti(s) 1.31 0.80 0.09; Si(s) -1.30 1.96 0.08; Si(s) 3.46 2.05 -0.59"}}, "run_times": ["a search for a fragment's poses with the learned potential PET-MAD (84 atoms): 1,227 s on 16 vCPUs (Intel Xeon).", "a search for a step's saddles with the learned potential PET-MAD (84 atoms): 402 s on 16 vCPUs (AMD EPYC).", "rev-vdW-DF2 search for a saddle and its ends in our DFT code, with the learned potential PET-MAD choosing the steps, 2 runs (84 atoms): 320 to 634 s each on 16 vCPUs (Intel Xeon).", "rev-vdW-DF2 relaxation of a slab in our DFT code (72 atoms): 31 s on 16 vCPUs (AMD EPYC).", "rev-vdW-DF2 single point on a slab in our DFT code, with a search for lower electronic states, 3 runs (72 to 84 atoms): 14 to 625 s each on 16 vCPUs (AMD EPYC, Intel Xeon).", "r²SCAN+rVV10 single point on a slab in our DFT code, with a search for lower electronic states, 2 runs (72 to 84 atoms): 104 to 319 s each on 16 vCPUs (AMD EPYC, Intel Xeon).", "optB88-vdW single point on a slab in our DFT code, with a search for lower electronic states, 2 runs (72 to 84 atoms): 31 to 58 s each on 16 vCPUs (AMD EPYC, Intel Xeon).", "RPBE single point on a slab in our DFT code, with a search for lower electronic states, 2 runs (72 to 84 atoms): 40 to 84 s each on 16 vCPUs (Intel Xeon).", "searches for saddles and their ends with a learned potential, and not DFT (84 atoms): 25 s on one shared H100.", "rev-vdW-DF2 force constants of an adsorbate by finite differences in our DFT code, 2 runs (84 atoms): 309 to 1,260 s each on 16 vCPUs (AMD EPYC, Intel Xeon)."]}